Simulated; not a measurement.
{"material": "amorphous Sc₀.₉Ga₀.₁O₁.₅ on GaN", "family": "amorphous insulators on GaN and silicon carbide", "design": {"channel": "GaN", "host": "Sc", "guest": "Ga", "share": 0.1, "nitrogen": 0}, "what": "one cell of amorphous Sc₀.₉Ga₀.₁O₁.₅", "formula": "Ga4Sc38O63", "method": "Quenched from the melt with the learned potential PET-MAD, which also gave the vibrations, and relaxed with its cell in r²SCAN (our DFT code). The gap with vibrations is from one snapshot, so its difference from the gap at rest is noisy. A gap is at Γ. It passes over one filled level for every 20 anions, and up to as many empty ones that are spread over fewer than ten atoms. Our DFT code is version 0.2.0, and VASP is version 6.6.1, in our patched build r10. PET-MAD gives forces in two ways, as the gradient of its energy and by a quicker direct prediction, which needn't agree with it. This cell was quenched with the gradient, and the glasses in the method's own check against measurements with the direct forces. The optical permittivity is from r²SCAN in VASP.", "check_against_measurements": {"summary": "Barriers for holes were compared with 18 photoemission values from three groups, mostly of simple oxides on GaN. A change of insulator within one group's values was 0.63 eV off, against 1.03 eV for predicting no change, but among the metal oxides alone it was hardly better than predicting no change. Barriers for electrons failed the same check (1.6 eV off, no better than no change), and oxynitrides, the interface's own dipole and the other properties are unchecked.", "properties": {"barrier for holes": {"bar": "missed, with an error in a change of 0.63 eV, where 0.5 was allowed and predicting no change gives 1.03", "least_change_taken_as_resolved": "0.65 eV"}}, "failed": {"barrier for electrons": "an error in a change of 1.63 eV, against a bar of 0.50 and 1.60 for predicting no change"}}, "known_limit": "Against 12 measured cases on GaN and SiC, ten of this method's conduction edges were within about 0.8 eV, as often high as low. MgO's was about 3 eV too low, and that of an oxide of Al and Ti 1.5 eV too high. So a change in the barrier for electrons between insulators was no better than predicting none.", "caveats": ["By our own rule, a cell is partly crystallised if its cations' strongest Bragg peak is over half a perfect crystal's. Glassy ones have 0.15 to 0.4 of it, and some lie between.", "The hybrid's gaps of these glasses can miss those of real films by about 2 eV either way. Silica's is 9.9 eV against a measured 8.9 (Afanas'ev and Stesmans, 2000), and MgO's barriers on GaN are 2.3 eV for holes and 0.1 for electrons, against a measured 1.2 and 2.8 (Supardan and colleagues, 2019)."], "quench_ps": 14.1, "partly_crystallised": false, "density_g_cm3": 3.775, "optical_permittivity_zz": 4.124, "gap_ev": {"r2scan": 4.527, "hse06": 5.648, "dielectric_dependent_pbe0": 6.326, "dielectric_dependent_pbe0_with_vibrations": 5.751}, "cations": {"Ga": {"anions_around": 4.75, "median_bond_angstrom": 1.918}, "Sc": {"anions_around": 5.842, "median_bond_angstrom": 2.106}}, "largest_force_left_ev_angstrom": 0.043, "structure_from_learned_potential": {"lattice_angstrom": [[10.986, 0.0, 0.0], [0.0, 10.986, 0.0], [0.0, 0.0, 10.986]], "sites_fractional": [["O", 0.155, 0.0528, 0.3636], ["O", 0.4408, 0.1993, 0.014], ["O", 0.1279, 0.9437, 0.1241], ["O", 0.2406, 0.2545, 0.4699], ["O", 0.9192, 0.0483, 0.2135], ["O", 0.4518, 0.8147, 0.9707], ["Sc", 0.4785, 0.0148, 0.9673], ["Sc", 0.4179, 0.8364, 0.5637], ["Sc", 0.3288, 0.7736, 0.3048], ["O", 0.4882, 0.1789, 0.4993], ["Sc", 0.6876, 0.2511, 0.4267], ["O", 0.7303, 0.3852, 0.5517], ["O", 0.2232, 0.4978, 0.683], ["Sc", 0.2616, 0.8343, 0.035], ["Sc", 0.3034, 0.0757, 0.4991], ["O", 0.8281, 0.5255, 0.9474], ["Sc", 0.1945, 0.9758, 0.77], ["Sc", 0.3599, 0.5472, 0.1218], ["O", 0.397, 0.5552, 0.9206], ["O", 0.937, 0.7457, 0.2291], ["Sc", 0.2399, 0.4661, 0.8699], ["Sc", 0.9106, 0.934, 0.8502], ["Sc", 0.9736, 0.4193, 0.9545], ["O", 0.1411, 0.2963, 0.8494], ["O", 0.8047, 0.0044, 0.7203], ["O", 0.8672, 0.2951, 0.8159], ["Sc", 0.6159, 0.5441, 0.2311], ["O", 0.6835, 0.2163, 0.0576], ["O", 0.3734, 0.9149, 0.1656], ["O", 0.4376, 0.7109, 0.6966], ["Ga", 0.9232, 0.3649, 0.2137], ["O", 0.5762, 0.3742, 0.3271], ["O", 0.3671, 0.2102, 0.2582], ["O", 0.1894, 0.1746, 0.0869], ["Sc", 0.4838, 0.1694, 0.6985], ["O", 0.6207, 0.9674, 0.0627], ["Sc", 0.4088, 0.3353, 0.403], ["O", 0.7968, 0.4866, 0.2228], ["O", 0.6173, 0.2865, 0.7881], ["Ga", 0.7916, 0.6467, 0.83], ["O", 0.6801, 0.6792, 0.1083], ["O", 0.9466, 0.2776, 0.0716], ["O", 0.9153, 0.886, 0.4615], ["Sc", 0.5164, 0.3992, 0.9086], ["Sc", 0.2233, 0.3264, 0.1984], ["Sc", 0.5151, 0.6846, 0.8546], ["Ga", 0.8656, 0.0181, 0.5599], ["O", 0.2478, 0.417, 0.0462], ["O", 0.6312, 0.8502, 0.5278], ["O", 0.3207, 0.4576, 0.2823], ["Sc", 0.0113, 0.2121, 0.7432], ["O", 0.2869, 0.1377, 0.6771], ["Sc", 0.6422, 0.9206, 0.7043], ["Sc", 0.7523, 0.7906, 0.4032], ["O", 0.5246, 0.4392, 0.095], ["O", 0.6796, 0.7732, 0.8066], ["O", 0.3699, 0.3178, 0.8172], ["O", 0.912, 0.7543, 0.906], ["O", 0.0766, 0.5447, 0.8675], ["O", 0.6961, 0.6227, 0.3892], ["O", 0.0062, 0.5174, 0.1313], ["O", 0.4105, 0.4057, 0.5711], ["Sc", 0.8124, 0.487, 0.4181], ["Sc", 0.7415, 0.0584, 0.1581], ["O", 0.1034, 0.6816, 0.6235], ["O", 0.585, 0.0586, 0.8271], ["O", 0.2, 0.8121, 0.8677], ["O", 0.0593, 0.3362, 0.6049], ["Sc", 0.0888, 0.8339, 0.5397], ["O", 0.9977, 0.1144, 0.5793], ["Sc", 0.0127, 0.1033, 0.0583], ["Sc", 0.5637, 0.8149, 0.1385], ["O", 0.4833, 0.9923, 0.6361], ["Sc", 0.7414, 0.4133, 0.7262], ["O", 0.7261, 0.087, 0.5026], ["O", 0.4684, 0.6717, 0.2236], ["O", 0.0276, 0.8828, 0.7128], ["Sc", 0.2534, 0.3202, 0.6443], ["Sc", 0.0705, 0.628, 0.2721], ["O", 0.3602, 0.6913, 0.464], ["O", 0.6264, 0.1373, 0.2833], ["Sc", 0.5764, 0.0092, 0.4177], ["O", 0.2332, 0.689, 0.1522], ["Sc", 0.2666, 0.056, 0.2131], ["O", 0.2454, 0.9152, 0.5936], ["O", 0.4005, 0.9381, 0.4014], ["O", 0.0492, 0.0663, 0.8605], ["O", 0.0723, 0.3302, 0.2909], ["O", 0.6237, 0.53, 0.8172], ["Sc", 0.5378, 0.2593, 0.1648], ["Sc", 0.7303, 0.1694, 0.8933], ["Sc", 0.8546, 0.6328, 0.0985], ["Sc", 0.0221, 0.9126, 0.2748], ["O", 0.1424, 0.7835, 0.3609], ["Ga", 0.2797, 0.208, 0.939], ["Sc", 0.0575, 0.2288, 0.4404], ["O", 0.8659, 0.5644, 0.6961], ["O", 0.8452, 0.0455, 0.9806], ["O", 0.9838, 0.5507, 0.4317], ["Sc", 0.3634, 0.5749, 0.5991], ["Sc", 0.0669, 0.7157, 0.8031], ["O", 0.6673, 0.8954, 0.2864], ["Sc", 0.0304, 0.5205, 0.6106], ["O", 0.8548, 0.3004, 0.3635], ["O", 0.3013, 0.0351, 0.9084]]}, "structure_after_r2scan": {"lattice_angstrom": [[11.009, -0.135, 0.037], [-0.135, 11.028, 0.141], [0.037, 0.141, 10.857]], "sites_fractional": [["O", 0.1621, 0.0484, 0.3521], ["O", 0.4342, 0.185, 0.023], ["O", 0.1283, 0.9449, 0.1189], ["O", 0.2361, 0.2555, 0.4716], ["O", 0.9188, 0.0471, 0.2126], ["O", 0.4495, 0.8129, 0.9694], ["Sc", 0.4761, 0.0104, 0.9662], ["Sc", 0.3895, 0.8366, 0.5729], ["Sc", 0.3305, 0.7714, 0.3078], ["O", 0.488, 0.1732, 0.4902], ["Sc", 0.6904, 0.2519, 0.4229], ["O", 0.7268, 0.3855, 0.5502], ["O", 0.2358, 0.4974, 0.6768], ["Sc", 0.2592, 0.8356, 0.0351], ["Sc", 0.3016, 0.0796, 0.4858], ["O", 0.8205, 0.5225, 0.9512], ["Sc", 0.1856, 0.9768, 0.7736], ["Sc", 0.3591, 0.5492, 0.1208], ["O", 0.3977, 0.5533, 0.9188], ["O", 0.9283, 0.7491, 0.2389], ["Sc", 0.2398, 0.4627, 0.869], ["Sc", 0.901, 0.9295, 0.8563], ["Sc", 0.9649, 0.4241, 0.957], ["O", 0.1463, 0.286, 0.8376], ["O", 0.8044, 0.0085, 0.7245], ["O", 0.8633, 0.2955, 0.817], ["Sc", 0.616, 0.542, 0.2318], ["O", 0.679, 0.2156, 0.0527], ["O", 0.3762, 0.9145, 0.1617], ["O", 0.4488, 0.7139, 0.6972], ["Ga", 0.9261, 0.3744, 0.2166], ["O", 0.5783, 0.3714, 0.325], ["O", 0.3654, 0.2062, 0.2646], ["O", 0.1867, 0.1804, 0.0834], ["Sc", 0.4904, 0.1635, 0.6825], ["O", 0.623, 0.9663, 0.0542], ["Sc", 0.4107, 0.333, 0.4033], ["O", 0.7971, 0.4885, 0.228], ["O", 0.6133, 0.2866, 0.7871], ["Ga", 0.7855, 0.6409, 0.8297], ["O", 0.6773, 0.6787, 0.1034], ["O", 0.9484, 0.2817, 0.0781], ["O", 0.9219, 0.8959, 0.4574], ["Sc", 0.5179, 0.3999, 0.908], ["Sc", 0.2232, 0.3256, 0.1998], ["Sc", 0.5176, 0.686, 0.8595], ["Ga", 0.8615, 0.0175, 0.5587], ["O", 0.2321, 0.4296, 0.05], ["O", 0.6745, 0.8598, 0.5268], ["O", 0.3302, 0.4518, 0.2796], ["Sc", 0.0025, 0.2103, 0.744], ["O", 0.3039, 0.1355, 0.6749], ["Sc", 0.6444, 0.9144, 0.6996], ["Sc", 0.7678, 0.7913, 0.3871], ["O", 0.5223, 0.4356, 0.0933], ["O", 0.6869, 0.7746, 0.813], ["O", 0.3672, 0.3223, 0.8284], ["O", 0.9094, 0.748, 0.9198], ["O", 0.0706, 0.5331, 0.8451], ["O", 0.6972, 0.625, 0.3883], ["O", 0.001, 0.5295, 0.1261], ["O", 0.4192, 0.3924, 0.5767], ["Sc", 0.8142, 0.4941, 0.4231], ["Sc", 0.7402, 0.0567, 0.1567], ["O", 0.1079, 0.6856, 0.6323], ["O", 0.5783, 0.0555, 0.818], ["O", 0.1988, 0.8102, 0.8658], ["O", 0.0572, 0.3398, 0.6081], ["Sc", 0.0812, 0.8334, 0.5418], ["O", 0.9959, 0.1164, 0.5786], ["Sc", 0.0099, 0.1075, 0.057], ["Sc", 0.5649, 0.8137, 0.1379], ["O", 0.4928, 0.9801, 0.6192], ["Sc", 0.7401, 0.4122, 0.7245], ["O", 0.7245, 0.0959, 0.5109], ["O", 0.4682, 0.6702, 0.2256], ["O", 0.0172, 0.8778, 0.718], ["Sc", 0.2542, 0.3157, 0.6492], ["Sc", 0.0661, 0.6336, 0.2764], ["O", 0.3581, 0.6856, 0.4709], ["O", 0.6303, 0.1355, 0.2837], ["Sc", 0.5814, 0.0007, 0.4238], ["O", 0.2327, 0.6888, 0.1567], ["Sc", 0.2721, 0.0573, 0.1998], ["O", 0.2331, 0.9248, 0.5943], ["O", 0.4005, 0.9294, 0.4028], ["O", 0.0439, 0.0624, 0.8606], ["O", 0.0766, 0.3518, 0.2942], ["O", 0.6235, 0.5323, 0.8117], ["Sc", 0.5375, 0.255, 0.1654], ["Sc", 0.7233, 0.1648, 0.8885], ["Sc", 0.8546, 0.6419, 0.0948], ["Sc", 0.0288, 0.9199, 0.2771], ["O", 0.1425, 0.7842, 0.3638], ["Ga", 0.2807, 0.2011, 0.9347], ["Sc", 0.0484, 0.2471, 0.4475], ["O", 0.8637, 0.5662, 0.696], ["O", 0.8431, 0.0492, 0.9808], ["O", 0.9859, 0.5576, 0.439], ["Sc", 0.3875, 0.5664, 0.6032], ["Sc", 0.0608, 0.7156, 0.8093], ["O", 0.6675, 0.8963, 0.2809], ["Sc", 0.0383, 0.523, 0.6244], ["O", 0.8634, 0.3041, 0.3706], ["O", 0.2949, 0.0283, 0.9124]]}, "run_times": ["r²SCAN and HSE06 on the channel's crystal in our DFT code (4 atoms): 11 s on 16 vCPUs (Intel Xeon).", "melt and quench of the insulator on the channel with PET-MAD, 10 runs (292 atoms): 1,080 to 1,748 s each on 16 vCPUs (AMD EPYC).", "r²SCAN relaxation of the stack in our DFT code, 10 runs (382 atoms): 403 to 910 s each on 16 vCPUs (AMD EPYC, Intel Xeon).", "melt, quench and vibrations of the glass with PET-MAD, on its energy's gradient, 6 runs (105 atoms): 3,004 to 3,501 s each on 4 vCPUs (AMD EPYC).", "r²SCAN relaxation of the glass in our DFT code, 6 runs (105 atoms): 110 to 344 s each on 16 vCPUs (AMD EPYC, Intel Xeon).", "levels of the glass in our DFT code, once with HSE06 and twice with dielectric-dependent PBE0, 6 runs (105 atoms): 232 to 474 s each on 16 vCPUs (AMD EPYC, Intel Xeon)."]}